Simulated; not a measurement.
{"material": "amorphous SiO₂", "defect": "Mo in place of Si", "method": "These results are calculated by density functional theory, in the hybrid HSE06 unless a key names another functional. The film is modelled by 6 periodic cells, with no surface, which were chosen from 12 for a low energy, a wide gap and few dangling bonds. First the learned potential PET-MAD-S 1.6 quenched them from the melt at about 80 K/ps, with springs to keep hot anions from pairing. r²SCAN then aged each by keeping whichever of over 100 local disturbances lowered it, and r²SCAN+rVV10 relaxed it to zero stress. Plain r²SCAN then relaxed its atoms once more. Each site is a random Si atom of a cell. The film only relaxes about the defect, and isn't melted or annealed with it, so an impurity that was there during growth may be bonded otherwise. Our plane-wave PAW DFT code relaxed each charge at fixed volume and spin, first in r²SCAN (500 eV) from distorted starts and from the neighbouring charges' structures, and then in HSE06 (450 eV) from the best of those, at the k-point (¼, ¼, ¼), with Γ too for the band edges. Spin–orbit coupling and zero-point motion are left out. Charged cells have Kumagai and Oba's correction, and vertical levels that of Gake et al., both in our own code, with the film's dielectric constants from perturbation theory in r²SCAN, at Γ in one to three of its cells.", "known_error": "In our tests, mostly on vacancies, H and main-group guests in oxides and nitrides, a site's thermodynamic level in HSE06 moved by 0.05 eV in VASP at the same structures (root mean square), by 0.2 in a cell four times as large, and by 0.2 with 60% more starts, which moved a mean of six sites by 0.1. Most hardly moved, and a few by 1 eV or more. Those starts moved HSE06's vertical levels by 0.4 eV, and formation energies in both HSE06 and r²SCAN by 0.2, apart from two sites in Si₃N₄. Where we compared them, HSE06's gaps of such cells lay from about 1.5 eV under measured ones (SiO₂ and AlN) to about 1 over (Nb₂O₅), so whether a level near an edge is in a real film's gap isn't settled.", "check_against_measurements": "In HSE06, eleven vertical levels in amorphous oxides were 0.9 eV from measured absorption, photoemission and detrapping energies (root mean square), which misses our bar of 0.6, though an absorption also has the attraction that these leave out. The error in a change was 1.2 eV, against 2.1 for predicting none. HSE06's thermodynamic levels in two silicate glasses failed against redox potentials in melts: under 80% of pairs were in order, and changes were worse than predicting none. A melt compensates each charge and these cells don't, and the errors follow the defect's charge, by about 1 eV for each unit.", "warnings": ["Some of these results are doubtful; see the notes after them."], "definitions": "A level is the Fermi level at which two relaxed charges are equal in energy, whatever barrier lies between them. A vertical level keeps the atoms of its first charge, and has no attraction between electron and hole. Each method's edges are its own highest filled and lowest empty levels of the same cell with nothing added. They can be tail states, and they and the film's own traps can lie on the miscoordinated atoms that a fast quench leaves. U is the level at which a charge gains an electron less that at which it loses one. It is given only at sites where every carrier is on or beside the defect, and the spin on the Mo changes in both steps with no bond between anions made or broken, so its mean needn't be the difference of the mean levels. A carrier counts as spread if under about half of it lies in a sphere of 15 atoms' volume. So small a cell can't hold a shallow, hydrogen-like state. A state with no unpaired electron is spin-restricted. Each method has its own state of each charge, which is the lowest that it found, except that one with a spread carrier has to be 0.7 eV lower to count, and one with a carrier trapped elsewhere 0.5 eV. Charges that weren't tried can be lower, as the film itself can trap further carriers. A bond is any contact within 0.45 Å of the covalent radii's sum that no third atom bridges at over 80°. Formation energies have the Fermi level at the method's own valence edge, and exchange atoms with bcc Mo and Si. They leave out what the glass itself gained, where undoing the defect shows a gain. If the Mo held all the change, its formal valence would be the charge plus 4. An atom's spin or share is that in its Voronoi cell.", "charges_tried": ["+2", "+1", "0", "−1"], "site": "2 of 6", "place_angstrom": [2.69, 3.24, 3.97], "bonds_of_the_Si_that_was_there_in_r2scan": "O at 1.61, O at 1.61, O at 1.62, O at 1.64 Å", "the_host_cells_atoms_by_number_of_bonds_in_r2scan": {"O": {"2": 72}, "Si": {"4": 36}}, "structure_before_relaxing_made_from_the_r2scan_host": {"lattice_angstrom": [[11.727, 0.015, -0.007], [0.015, 11.403, 0.171], [-0.007, 0.171, 11.573]], "positions_angstrom": {"O1": [3.82, 2.45, 1.67], "O2": [4.86, 1.62, 11.24], "O3": [5.85, 9.45, 1.54], "O4": [7.17, 10.68, 3.38], "O5": [0.85, 3.22, 7.81], "O6": [8.36, 8.76, 2.03], "O7": [6.43, 3.31, 5.99], "O8": [9.11, 4.17, 11.43], "O9": [11.18, 3.27, 10.03], "O10": [3.22, 9.47, 1.35], "O11": [8.32, 3.77, 4.19], "O12": [1.16, 5.36, 11.24], "O13": [7.91, 1.78, 7.53], "O14": [8.79, 6.46, 0.84], "O15": [11.63, 5.28, 2.88], "O16": [5.78, 6.83, 11.23], "O17": [3.09, 5.37, 9.44], "O18": [7.32, 2.04, 10.7], "O19": [3.64, 5.29, 0.4], "O20": [8.17, 5.28, 6.36], "O21": [9.35, 11.15, 6.89], "O22": [2.46, 0.52, 0.26], "O23": [4.16, 6.84, 4.23], "O24": [1.59, 3.27, 2.78], "O25": [9.71, 1.6, 11.51], "O26": [4.35, 0.02, 2.32], "O27": [10.11, 4.2, 7.78], "O28": [1.82, 3.36, 5.32], "O29": [9.74, 2.1, 5.67], "O30": [3.39, 2.97, 7.4], "O31": [10.5, 1.63, 8.13], "O32": [2.71, 7.66, 7.98], "O33": [7.91, 6.12, 9.99], "O34": [2.26, 5.29, 6.94], "O35": [10.15, 9.5, 11.03], "O36": [11.37, 3.28, 1.02], "O37": [10.45, 6.17, 10.46], "O38": [9.48, 6.71, 3.33], "O39": [6.07, 1.78, 3.05], "O40": [0.41, 8.67, 6.94], "O41": [2.91, 10.07, 10.35], "O42": [8.49, 11.21, 10.05], "O43": [2.39, 10.21, 7.74], "O44": [5.48, 5.63, 2.1], "O45": [10.49, 5.0, 5.21], "O46": [3.56, 0.79, 8.89], "O47": [9.61, 8.83, 5.98], "O48": [8.69, 1.38, 3.32], "O49": [3.83, 4.37, 3.79], "O50": [10.86, 8.05, 1.54], "O51": [5.88, 4.16, 11.47], "O52": [2.65, 8.63, 5.55], "O53": [0.72, 6.24, 8.84], "O54": [0.58, 7.9, 10.9], "O55": [0.8, 9.96, 0.5], "O56": [4.88, 9.89, 8.46], "O57": [7.2, 9.56, 7.13], "O58": [11.51, 7.32, 4.8], "O59": [6.25, 5.4, 4.52], "O60": [7.83, 11.16, 0.94], "O61": [7.63, 8.71, 10.56], "O62": [7.03, 0.81, 5.27], "O63": [10.34, 6.71, 7.13], "O64": [10.8, 2.86, 3.47], "O65": [5.33, 1.24, 7.14], "O66": [3.54, 1.84, 4.09], "O67": [5.32, 2.93, 9.14], "O68": [4.46, 9.29, 3.81], "O69": [5.12, 8.33, 6.26], "O70": [9.31, 9.15, 8.58], "O71": [6.15, 7.63, 8.66], "O72": [2.7, 3.19, 10.94], "Si73": [8.33, 0.85, 11.11], "Si74": [0.28, 6.41, 10.38], "Si75": [0.06, 3.68, 2.53], "Si76": [5.88, 2.74, 10.65], "Si77": [4.47, 9.85, 2.3], "Si78": [10.8, 6.07, 4.03], "Si79": [5.82, 8.86, 7.63], "Si80": [11.47, 8.79, 0.22], "Si81": [9.37, 1.3, 7.03], "Si82": [6.67, 1.8, 6.49], "Si83": [3.46, 10.57, 8.91], "Si84": [10.33, 3.1, 11.4], "Si85": [8.88, 9.63, 10.06], "Si86": [6.84, 7.34, 10.1], "Si87": [11.11, 3.1, 8.43], "Si88": [3.4, 1.83, 0.23], "Si89": [8.82, 9.66, 7.13], "Si90": [2.02, 8.8, 7.04], "Si91": [7.33, 9.98, 1.93], "Si92": [4.92, 5.55, 3.63], "Si93": [2.36, 10.31, 0.25], "Si94": [4.12, 8.26, 4.99], "Si95": [10.93, 7.91, 6.2], "Si96": [4.49, 1.52, 2.82], "Si97": [7.23, 0.81, 3.68], "Si98": [7.3, 4.45, 5.26], "Si99": [9.41, 2.56, 4.17], "Si100": [9.04, 5.75, 11.09], "Si101": [2.24, 6.15, 8.3], "Si102": [2.64, 4.81, 10.9], "Si103": [4.38, 2.0, 8.19], "Si104": [9.36, 7.51, 1.93], "Si105": [5.25, 5.38, 0.51], "Si106": [9.77, 5.28, 6.65], "Si107": [2.07, 3.68, 6.87], "Mo108": [2.69, 3.24, 3.97]}}, "gap_in_hse06_ev": 7.51, "gap_in_r2scan_ev": 6.36, "levels": [{"charges": "+2/+1", "above_valence_edge_in_hse06_ev": 1.35, "below_conduction_edge_in_hse06_ev": 6.16, "above_valence_edge_in_r2scan_ev": 0.7}, {"charges": "+1/0", "above_valence_edge_in_hse06_ev": 3.26, "below_conduction_edge_in_hse06_ev": 4.26, "above_valence_edge_in_r2scan_ev": 2.52}, {"charges": "0/−1", "above_valence_edge_in_hse06_ev": 5.88, "below_conduction_edge_in_hse06_ev": 1.63, "above_valence_edge_in_r2scan_ev": 5.03}], "vertical_levels": [{"from_charge": "+2", "to_charge": "+1", "above_valence_edge_in_hse06_ev": 2.58, "below_conduction_edge_in_hse06_ev": 4.93}, {"from_charge": "+1", "to_charge": "+2", "above_valence_edge_in_hse06_ev": 0.13, "below_conduction_edge_in_hse06_ev": 7.38}, {"from_charge": "+1", "to_charge": "0", "above_valence_edge_in_hse06_ev": 4.48, "below_conduction_edge_in_hse06_ev": 3.03}, {"from_charge": "0", "to_charge": "+1", "above_valence_edge_in_hse06_ev": 2.05, "below_conduction_edge_in_hse06_ev": 5.46}, {"from_charge": "0", "to_charge": "−1", "above_valence_edge_in_hse06_ev": 7.51, "below_conduction_edge_in_hse06_ev": 0.0, "notes_on_hse06": ["Here it lies within the conduction band."]}, {"from_charge": "−1", "to_charge": "0", "above_valence_edge_in_hse06_ev": 4.44, "below_conduction_edge_in_hse06_ev": 3.07}], "u_by_charge_in_hse06_ev": {"+1": 1.91, "0": 2.63}, "states_in_hse06": [{"charge": "+2", "unpaired_electrons": 0, "lowest_of_the_charges_tried_at_fermi_levels": "below 1.35 eV", "formation_energy_in_r2scan_ev": 1.21, "correction_included_in_hse06_ev": 1.97, "bonds_of_the_added_Mo": "O at 1.74, O at 1.76, O at 1.77, O at 1.81, O at 2.20 Å", "unpaired_electrons_tried_in_either_method": [0], "starts": {"HSE06": 1, "r²SCAN": 7}, "largest_force_ev_per_angstrom": 0.014, "relaxed_positions_of_atoms_that_moved_over_0.15_angstrom": {"O1": [3.7, 2.39, 1.94], "O2": [4.8, 1.79, 11.48], "O5": [0.94, 3.08, 7.82], "O8": [9.03, 4.16, 11.27], "O11": [8.35, 3.63, 4.26], "O12": [1.16, 5.51, 11.33], "O13": [8.04, 1.9, 7.42], "O24": [1.49, 3.28, 2.65], "O27": [10.26, 4.15, 7.72], "O28": [1.98, 3.35, 5.33], "O29": [9.96, 2.03, 5.65], "O30": [3.51, 2.89, 7.34], "O36": [11.24, 3.39, 0.95], "O39": [6.22, 1.71, 2.95], "O44": [5.59, 5.78, 2.06], "O48": [8.81, 1.27, 3.35], "O49": [3.99, 4.47, 3.7], "O54": [0.51, 7.99, 10.79], "O59": [6.42, 5.42, 4.49], "O65": [5.48, 1.22, 7.26], "O66": [3.82, 1.71, 4.2], "O72": [2.59, 3.28, 11.18], "Si75": [-0.1, 3.78, 2.43], "Si88": [3.29, 1.88, 0.35], "Si92": [5.16, 5.75, 3.6], "Si96": [4.69, 1.37, 2.79], "Si107": [2.16, 3.64, 7.0], "Mo108": [2.84, 3.18, 3.8]}}, {"charge": "+1", "unpaired_electrons": 1, "carriers": "on or beside the defect", "lowest_of_the_charges_tried_at_fermi_levels": "above 1.35 eV and below 3.26 eV", "formation_energy_in_r2scan_ev": 1.91, "correction_included_in_hse06_ev": 0.57, "bonds_of_the_added_Mo": "O at 1.78, O at 1.82, O at 1.85, O at 1.87, O at 2.20 Å", "atoms_with_most_spin": [{"atom": "Mo108", "spin": 0.75}], "unpaired_electrons_tried_in_either_method": [1], "starts": {"HSE06": 1, "r²SCAN": 8}, "largest_force_ev_per_angstrom": 0.015, "relaxed_positions_of_atoms_that_moved_over_0.15_angstrom": {"O1": [3.76, 2.42, 1.9], "O2": [4.76, 1.77, 11.38], "O3": [5.85, 9.29, 1.6], "O8": [8.99, 4.15, 11.21], "O12": [1.16, 5.53, 11.35], "O13": [8.03, 1.88, 7.44], "O23": [4.31, 6.9, 4.22], "O24": [1.43, 3.14, 2.58], "O26": [4.46, -0.02, 2.14], "O27": [10.26, 4.14, 7.73], "O29": [9.92, 2.02, 5.64], "O30": [3.48, 2.89, 7.25], "O36": [11.16, 3.43, 0.94], "O39": [6.2, 1.69, 2.98], "O44": [5.63, 5.74, 2.07], "O48": [8.79, 1.26, 3.35], "O49": [4.12, 4.43, 3.82], "O54": [0.49, 8.0, 10.76], "O59": [6.47, 5.48, 4.52], "O65": [5.47, 1.22, 7.25], "O66": [3.76, 1.63, 4.19], "O68": [4.33, 9.37, 3.81], "O72": [2.58, 3.3, 11.19], "Si75": [-0.08, 3.72, 2.42], "Si84": [10.22, 3.1, 11.3], "Si88": [3.29, 1.89, 0.36], "Si92": [5.18, 5.71, 3.61], "Si96": [4.65, 1.36, 2.83], "Si102": [2.61, 4.92, 11.04], "Mo108": [2.84, 3.2, 3.74]}}, {"charge": "0", "unpaired_electrons": 2, "carriers": "on or beside the defect", "lowest_of_the_charges_tried_at_fermi_levels": "above 3.26 eV and below 5.88 eV", "formation_energy_in_r2scan_ev": 4.44, "bonds_of_the_added_Mo": "O at 1.87, O at 1.89, O at 1.93, O at 1.93, O at 2.23 Å", "atoms_with_most_spin": [{"atom": "Mo108", "spin": 1.53}, {"atom": "O28", "spin": 0.12, "from_the_added_atom_angstrom": 1.9, "bonds": "Si at 1.59, Mo at 1.93 Å"}, {"atom": "O49", "spin": 0.11, "from_the_added_atom_angstrom": 1.9, "bonds": "Si at 1.60, Mo at 1.87 Å"}], "unpaired_electrons_tried_in_either_method": [0, 2], "starts": {"HSE06": 1, "r²SCAN": 10}, "largest_force_ev_per_angstrom": 0.035, "relaxed_positions_of_atoms_that_moved_over_0.15_angstrom": {"O1": [3.83, 2.42, 1.88], "O2": [4.72, 1.75, 11.32], "O3": [5.86, 9.25, 1.65], "O5": [0.97, 3.14, 7.91], "O8": [8.92, 4.16, 11.15], "O12": [1.14, 5.51, 11.32], "O18": [7.16, 1.99, 10.76], "O23": [4.37, 6.97, 4.17], "O24": [1.45, 3.17, 2.4], "O26": [4.57, -0.01, 2.06], "O29": [9.89, 2.06, 5.66], "O30": [3.46, 2.93, 7.26], "O36": [11.02, 3.51, 0.97], "O39": [6.23, 1.69, 3.0], "O44": [5.61, 5.73, 2.06], "O48": [8.81, 1.26, 3.36], "O49": [4.07, 4.46, 3.84], "O54": [0.48, 7.99, 10.75], "O59": [6.45, 5.48, 4.49], "O66": [3.77, 1.5, 4.18], "O68": [4.3, 9.46, 3.83], "O69": [5.12, 8.48, 6.24], "O72": [2.58, 3.29, 11.19], "Si75": [-0.05, 3.73, 2.42], "Si84": [10.16, 3.13, 11.32], "Si88": [3.29, 1.9, 0.39], "Si92": [5.12, 5.66, 3.61], "Si96": [4.67, 1.35, 2.84], "Si102": [2.6, 4.9, 11.02], "Mo108": [2.79, 3.1, 3.74]}}, {"charge": "−1", "unpaired_electrons": 3, "carriers": "on or beside the defect", "lowest_of_the_charges_tried_at_fermi_levels": "above 5.88 eV", "formation_energy_in_r2scan_ev": 9.47, "correction_included_in_hse06_ev": 0.27, "bonds_of_the_added_Mo": "O at 1.97, O at 1.99, O at 2.00, O at 2.11, O at 2.20 Å", "atoms_with_most_spin": [{"atom": "Mo108", "spin": 2.4}, {"atom": "O49", "spin": 0.13, "from_the_added_atom_angstrom": 2.0, "bonds": "Si at 1.56, Mo at 1.97 Å"}, {"atom": "O28", "spin": 0.13, "from_the_added_atom_angstrom": 2.0, "bonds": "Si at 1.57, Mo at 2.00 Å"}, {"atom": "O66", "spin": 0.13, "from_the_added_atom_angstrom": 2.1, "bonds": "Si at 1.57, Mo at 2.11 Å"}], "other_minima": [{"uncorrected_energy_over_this_in_hse06_ev": 0.48, "unpaired_electrons": 1}], "unpaired_electrons_tried_in_either_method": [1, 3], "starts": {"HSE06": 2, "r²SCAN": 14}, "largest_force_ev_per_angstrom": 0.013, "relaxed_positions_of_atoms_that_moved_over_0.15_angstrom": {"O1": [3.82, 2.33, 1.95], "O2": [4.75, 1.72, 11.36], "O3": [5.88, 9.29, 1.64], "O4": [7.32, 10.59, 3.41], "O5": [1.0, 3.11, 7.97], "O8": [8.87, 4.16, 11.08], "O11": [8.39, 3.63, 4.26], "O13": [8.03, 1.92, 7.4], "O18": [7.16, 1.99, 10.72], "O20": [8.26, 5.17, 6.43], "O23": [4.32, 6.78, 4.25], "O24": [1.45, 3.36, 2.28], "O25": [9.56, 1.64, 11.52], "O26": [4.54, -0.03, 2.22], "O27": [10.3, 4.16, 7.73], "O28": [1.6, 3.23, 5.35], "O29": [9.99, 2.03, 5.64], "O30": [3.47, 2.91, 7.25], "O33": [7.92, 6.25, 9.88], "O36": [10.9, 3.59, 0.98], "O39": [6.34, 1.65, 2.83], "O44": [5.64, 5.78, 2.05], "O48": [8.91, 1.26, 3.34], "O49": [4.37, 4.21, 3.8], "O52": [2.64, 8.46, 5.59], "O54": [0.5, 7.95, 10.75], "O59": [6.57, 5.54, 4.45], "O65": [5.5, 1.24, 7.23], "O66": [4.11, 1.56, 4.39], "O72": [2.64, 3.26, 11.21], "Si75": [-0.05, 3.82, 2.37], "Si84": [10.13, 3.15, 11.31], "Si88": [3.32, 1.87, 0.45], "Si92": [5.18, 5.54, 3.62], "Si96": [4.75, 1.37, 2.96], "Si97": [7.41, 0.74, 3.64], "Si99": [9.55, 2.5, 4.17], "Si102": [2.62, 4.87, 11.05], "Mo108": [2.77, 3.06, 3.74]}}], "notes_on_the_results": {"warnings": ["HSE06 often shares a hole between two O in silica, as at five of our six sites of Al there, where spin resonance finds it on one."]}}